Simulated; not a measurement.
{"material": "YCu₂ on AlAs(001)", "family": "metallic compounds on III–V and II–VI semiconductors", "design": {"semiconductor": "AlAs", "face": "(001)", "contact": "YCu2"}, "name": "YCu₂ on AlAs(001)", "semiconductor": "AlAs", "semiconductor_face": "(001)", "contact": "YCu2", "contact_structure": "relaxed from COD 2310298", "contact_space_group": "Imma", "spin": "none, so any magnetic order is left out", "terminating_element": null, "segregated_element": null, "method": "Periodic cells of alternating semiconductor and contact, each with two interfaces and its own orientation of the contact, which takes the strain. The learned potential PET-MAD chose each cell's endings and arrangement. Our DFT code then relaxed all but the semiconductor's middle in r²SCAN (PAW, 480 eV). A barrier joins r²SCAN's Fermi level to the bulk's HSE06 band edges through the electrostatic potential in that middle, with spin–orbit coupling in the valence edge. It and the interface energy are means of the cell's two interfaces. The interface energy is against the bulk semiconductor and the strained contact, whose strain energy is the learned potential's, at the chemical potentials given, which are in the middle of any range that is left free, and against the pure element for any added atoms. That with no reservoir has each cell at the potentials that favour it least, of those that the two crystals allow. A relaxation has settled once its forces are under 0.12 eV/Å and the next step promises under 0.03 eV, or once they are under 0.35 eV/Å and two steps have gained under 0.03 eV.", "check_against_measurements": {"summary": "This method failed its comparison with measurements on such contacts. Against 47 published barriers of cleanly laid contacts on III–V crystals, nearly all pure metals and two on an antimony-covered face, it was 0.30 eV off (root mean square), and 0.19 eV too low on average. The difference between two contacts on one crystal was 0.22 eV off, which is worse than the 0.17 eV of predicting none, though the difference between two semiconductors under one metal did beat that. These compounds, the ordered alloys and interface energies are unchecked. So these values are this method's, and aren't known to be a real contact's.", "properties": {}}, "notes": ["arsenic's chemical potential is against its layers as r²SCAN relaxed them, which lie much further apart than in grey arsenic", "every interface is clean and at 0 K; the search lets the outer 3 to 4 Å of each crystal mix, which for a reactive metal can take up most or all of the contact, as that may be only 11 Å thick", "the search is short and can miss the lowest arrangement, and the barriers have no image lowering or band bending", "the k-mesh is shifted to leave out the zone's centre, so states at a band's very edge aren't sampled; a negative barrier means that the Fermi level lies in the band, and its size is rough", "VASP supplied the band edges' small steps from the k-mesh to the true extrema, and the spin–orbit shift"], "caution": "Some of these results are doubtful; see the notes after them.", "electron_barrier_eV": 0.6, "hole_barrier_eV": 1.39, "hse06_band_gap_eV": 1.99, "interface_energy_J_per_m2": -0.2, "interface_energy_with_no_reservoir_J_per_m2": 0.33, "values_are": "means over the cells", "cells_without_a_result": 0, "barrier_standard_error_eV": 0.49, "barrier_standard_error_is": "from the difference between a cell's two interfaces", "chemical_potentials_against_the_elements_eV": {"Al": -0.63, "As": -0.63, "Y": -0.39, "Cu": -0.19}, "cells": [{"contact_face": "(011)", "contact_strains_percent": [5.0, -3.9], "area_angstrom2": 64.4, "formula": "Al32As36Cu35Y22", "electron_barrier_eV": 0.6, "hole_barrier_eV": 1.39, "interface_energy_J_per_m2": -0.2, "rough_electron_barriers_at_the_semiconductors_upper_and_lower_faces_from_the_field_in_its_middle_eV": [1.1, 0.11], "k_mesh": [6, 2, 1], "largest_force_eV_per_angstrom": 0.074, "relaxation_settled": true, "thickest_mixed_layer_angstrom": 0.8, "contact_atoms": 57, "contact_atoms_over_3.6_angstrom_from_the_semiconductors": 40, "structure_from_the_learned_potential": {"lattice_angstrom": [[4.014, 4.014, 0.0], [-8.028, 8.028, 0.0], [1.44, 0.754, 40.595]], "species": ["Y", "Y", "Y", "Cu", "Cu", "Cu", "Cu", "Cu", "Cu", "Cu", "Cu", "Cu", "Y", "Y", "Y", "Y", "As", "As", "As", "As", "Al", "Al", "Al", "Al", "As", "As", "As", "As", "Al", "Al", "Al", "Al", "As", "As", "As", "As", "Al", "Al", "Al", "Al", "As", "As", "As", "As", "Al", "Al", "Al", "Al", "As", "As", "As", "As", "Al", "Al", "Al", "Al", "As", "As", "As", "As", "Al", "Al", "Al", "Al", "As", "As", "As", "As", "Al", "Al", "Al", "Al", "As", "As", "As", "As", "Al", "Al", "Al", "Al", "As", "As", "As", "Y", "Cu", "Y", "Y", "Cu", "As", "Cu", "Y", "Y", "Y", "Cu", "Cu", "Cu", "Cu", "Cu", "Cu", "Cu", "Cu", "Cu", "Cu", "Cu", "Y", "Y", "Y", "Y", "Y", "Y", "Cu", "Cu", "Cu", "Cu", "Cu", "Cu", "Cu", "Cu", "Cu", "Cu", "Cu", "Cu", "Y", "Y", "Y"], "cartesian_positions_angstrom": [[1.811, 6.166, -15.979], [-2.465, 7.474, -15.935], [-6.161, 8.986, -15.876], [-5.314, 6.194, -15.78], [-1.378, 4.896, -15.775], [3.115, 3.715, -15.515], [0.543, 3.668, -15.085], [-3.79, 4.382, -15.03], [-3.433, 10.013, -14.543], [-0.211, 6.144, -14.007], [-0.081, 1.629, -13.943], [-4.04, 6.475, -13.792], [-1.976, 4.035, -12.847], [1.99, 3.947, -12.746], [-1.914, 8.1, -12.588], [-6.041, 8.013, -12.511], [-4.019, 10.03, -11.596], [0.009, 6.002, -11.526], [-0.034, 2.023, -11.502], [-3.971, 6.009, -11.432], [1.993, 6.025, -9.96], [2.016, 2.037, -9.955], [-1.951, 5.988, -9.93], [-2.035, 10.027, -9.927], [-6.028, 8.041, -8.56], [-2.003, 8.012, -8.544], [2.002, 4.025, -8.542], [-2.005, 3.995, -8.527], [-4.016, 8.026, -7.103], [4.008, 4.019, -7.098], [0.004, 8.033, -7.089], [-0.001, 4.007, -7.088], [0.002, 2.003, -5.696], [-0.001, 6.02, -5.701], [-4.016, 6.025, -5.7], [-4.013, 10.034, -5.708], [-2.007, 10.034, -4.257], [2.007, 2.007, -4.257], [-2.007, 2.007, -4.257], [-2.007, 6.021, -4.257], [-6.021, 8.028, -2.838], [2.007, 4.014, -2.838], [-2.007, 4.014, -2.838], [-2.007, 8.028, -2.838], [0.0, 8.028, -1.419], [-4.014, 8.028, -1.419], [0.0, 0.0, -1.419], [0.0, 4.014, -1.419], [-4.014, 6.021, 0.0], [-4.014, 10.034, 0.0], [0.0, 2.007, 0.0], [0.0, 6.021, 0.0], [-2.007, 2.007, 1.419], [-2.007, 6.021, 1.419], [-2.007, 10.034, 1.419], [2.007, 2.007, 1.419], [-2.007, 4.014, 2.838], [-2.007, 8.028, 2.838], [-6.021, 8.028, 2.838], [2.007, 4.014, 2.838], [0.0, 0.0, 4.257], [0.0, 4.014, 4.257], [-4.014, 4.014, 4.257], [-4.014, 8.028, 4.257], [0.013, 1.997, 5.703], [-0.065, 6.023, 5.668], [-4.029, 6.024, 5.684], [-3.944, 10.034, 5.687], [1.942, 6.023, 7.041], [-5.94, 10.014, 7.08], [-2.061, 6.006, 7.12], [-5.978, 6.073, 7.171], [2.005, 4.004, 8.41], [-2.014, 8.034, 8.531], [-2.04, 3.98, 8.53], [-5.889, 8.082, 8.669], [-0.029, 0.656, 9.724], [0.022, 3.404, 9.806], [-0.027, 7.662, 9.926], [-3.827, 8.444, 10.152], [-0.027, 5.522, 11.185], [-4.356, 10.73, 11.406], [-4.83, 5.009, 11.903], [-5.887, 7.772, 12.364], [-3.193, 8.912, 12.541], [-2.369, 6.27, 12.551], [2.249, 4.848, 12.714], [0.665, 7.28, 12.853], [0.787, 2.201, 13.153], [-3.747, 7.634, 14.73], [-4.833, 10.186, 14.79], [-0.955, 8.82, 14.807], [-0.986, 3.601, 14.824], [0.344, 6.273, 15.034], [0.296, 0.923, 15.107], [-2.054, 6.153, 15.662], [-6.005, 7.398, 15.686], [2.007, 4.721, 15.806], [-2.946, 9.324, 16.823], [-2.955, 4.033, 16.853], [1.047, 2.661, 16.821], [-5.285, 9.161, 17.613], [-1.25, 7.835, 17.685], [-1.276, 2.441, 17.629], [-4.043, 11.89, 17.782], [-4.055, 6.622, 17.703], [-0.118, 5.237, 17.763], [-2.887, 9.216, 19.809], [-2.955, 3.825, 19.772], [1.091, 2.52, 19.747], [-5.679, 8.018, 19.842], [-1.727, 6.625, 19.85], [2.298, 5.278, 19.807], [-3.972, 11.856, 20.722], [-4.046, 6.447, 20.678], [-0.023, 5.101, 20.711], [-4.921, 9.759, 21.756], [-0.956, 8.364, 21.753], [-0.963, 2.976, 21.704], [0.808, 1.521, 22.631], [-3.264, 8.208, 22.643], [0.717, 6.824, 22.644], [2.014, 4.32, 22.631], [-5.998, 7.041, 22.736], [-2.115, 5.606, 22.654]]}, "structure_relaxed_in_r2scan": {"lattice_angstrom": [[4.014, 4.014, 0.0], [-8.028, 8.028, 0.0], [1.407, 0.716, 40.68]], "species": ["Y", "Y", "Y", "Cu", "Cu", "Cu", "Cu", "Cu", "Cu", "Cu", "Cu", "Cu", "Y", "Y", "Y", "Y", "As", "As", "As", "As", "Al", "Al", "Al", "Al", "As", "As", "As", "As", "Al", "Al", "Al", "Al", "As", "As", "As", "As", "Al", "Al", "Al", "Al", "As", "As", "As", "As", "Al", "Al", "Al", "Al", "As", "As", "As", "As", "Al", "Al", "Al", "Al", "As", "As", "As", "As", "Al", "Al", "Al", "Al", "As", "As", "As", "As", "Al", "Al", "Al", "Al", "As", "As", "As", "As", "Al", "Al", "Al", "Al", "As", "As", "As", "Y", "Cu", "Y", "Y", "Cu", "As", "Cu", "Y", "Y", "Y", "Cu", "Cu", "Cu", "Cu", "Cu", "Cu", "Cu", "Cu", "Cu", "Cu", "Cu", "Y", "Y", "Y", "Y", "Y", "Y", "Cu", "Cu", "Cu", "Cu", "Cu", "Cu", "Cu", "Cu", "Cu", "Cu", "Cu", "Cu", "Y", "Y", "Y"], "cartesian_positions_angstrom": [[1.775, 6.114, -16.012], [-2.414, 7.455, -15.895], [-6.122, 8.972, -15.856], [-5.218, 6.189, -15.858], [-1.327, 4.858, -15.865], [3.129, 3.694, -15.594], [0.535, 3.621, -15.09], [-3.748, 4.39, -15.071], [-3.283, 10.172, -14.656], [-0.196, 6.151, -14.001], [-0.025, 1.574, -13.918], [-4.088, 6.442, -13.772], [-1.937, 4.018, -12.947], [1.986, 3.921, -12.792], [-1.946, 8.101, -12.565], [-6.047, 8.027, -12.477], [-4.024, 10.039, -11.505], [-0.013, 6.006, -11.522], [-0.04, 2.033, -11.475], [-4.006, 6.006, -11.403], [1.975, 6.032, -9.979], [1.999, 2.062, -9.922], [-1.969, 5.979, -9.936], [-2.052, 10.023, -9.874], [-6.036, 8.053, -8.531], [-2.014, 7.996, -8.516], [1.983, 4.05, -8.516], [-2.019, 3.994, -8.515], [-4.023, 8.023, -7.096], [3.996, 4.024, -7.098], [-0.004, 8.029, -7.09], [-0.017, 4.011, -7.089], [-0.0, 2.007, -5.678], [-0.004, 6.02, -5.682], [-4.019, 6.021, -5.681], [-4.015, 10.038, -5.691], [-2.007, 10.034, -4.257], [2.007, 2.007, -4.257], [-2.007, 2.007, -4.257], [-2.007, 6.021, -4.257], [-6.021, 8.028, -2.838], [2.007, 4.014, -2.838], [-2.007, 4.014, -2.838], [-2.007, 8.028, -2.838], [0.0, 8.028, -1.419], [-4.014, 8.028, -1.419], [0.0, 0.0, -1.419], [0.0, 4.014, -1.419], [-4.014, 6.021, 0.0], [-4.014, 10.034, 0.0], [0.0, 2.007, 0.0], [0.0, 6.021, 0.0], [-2.007, 2.007, 1.419], [-2.007, 6.021, 1.419], [-2.007, 10.034, 1.419], [2.007, 2.007, 1.419], [-2.007, 4.014, 2.838], [-2.007, 8.028, 2.838], [-6.021, 8.028, 2.838], [2.007, 4.014, 2.838], [0.0, 0.0, 4.257], [0.0, 4.014, 4.257], [-4.014, 4.014, 4.257], [-4.014, 8.028, 4.257], [0.007, 2.001, 5.684], [-0.077, 6.025, 5.649], [-4.039, 6.026, 5.664], [-3.943, 10.037, 5.666], [1.928, 6.026, 7.037], [-5.939, 10.019, 7.07], [-2.075, 6.008, 7.115], [-5.98, 6.077, 7.169], [1.997, 4.009, 8.39], [-2.028, 8.039, 8.506], [-2.064, 3.981, 8.515], [-5.891, 8.097, 8.643], [-0.033, 0.642, 9.724], [0.013, 3.404, 9.788], [-0.058, 7.659, 9.917], [-3.835, 8.436, 10.15], [-0.025, 5.525, 11.149], [-4.38, 10.719, 11.352], [-4.851, 4.978, 11.899], [-5.904, 7.731, 12.345], [-3.222, 8.899, 12.536], [-2.384, 6.263, 12.563], [2.254, 4.84, 12.674], [0.69, 7.286, 12.831], [0.784, 2.194, 13.128], [-3.753, 7.627, 14.725], [-4.825, 10.171, 14.779], [-0.953, 8.846, 14.773], [-0.959, 3.608, 14.827], [0.349, 6.284, 15.002], [0.312, 0.911, 15.081], [-2.038, 6.177, 15.651], [-6.012, 7.386, 15.657], [2.033, 4.753, 15.792], [-2.951, 9.291, 16.811], [-2.937, 4.041, 16.84], [1.075, 2.662, 16.812], [-5.278, 9.169, 17.642], [-1.228, 7.864, 17.68], [-1.244, 2.488, 17.664], [-4.023, 11.889, 17.759], [-4.04, 6.624, 17.689], [-0.074, 5.281, 17.744], [-2.898, 9.208, 19.817], [-2.931, 3.846, 19.775], [1.099, 2.506, 19.748], [-5.69, 7.988, 19.862], [-1.72, 6.614, 19.839], [2.286, 5.252, 19.799], [-3.989, 11.844, 20.72], [-4.03, 6.468, 20.688], [-0.024, 5.091, 20.696], [-4.91, 9.729, 21.817], [-0.941, 8.367, 21.813], [-0.945, 2.956, 21.739], [0.804, 1.505, 22.663], [-3.243, 8.211, 22.705], [0.73, 6.819, 22.662], [2.001, 4.265, 22.66], [-5.991, 7.013, 22.742], [-2.089, 5.592, 22.66]]}}], "notes_on_the_results": {"notes": ["in cell 1 the two interfaces together are rich in the semiconductor's anions, as the search could choose among a face's endings and add atoms; a real contact with fewer to draw on could have another barrier", "a negative interface energy may mean that the two crystals gain by reacting, or may come from where a free chemical potential was put in its range. The barrier is that of the arrangements found, and another search could give a different one", "the search could add or remove atoms at the chemical potentials given, as if from a reservoir, and the interface energy includes what that gained; had the two crystals been their only source, with pure elements left over, the same cells would give 0.33 J/m², or less if those elements reacted in turn"]}, "run_times": ["structure search with the learned potential PET-MAD (125 atoms): 790 s on 16 vCPUs (AMD EPYC).", "r²SCAN relaxation in our DFT code (125 atoms): 141 s on 16 vCPUs (AMD EPYC).", "r²SCAN single point in our DFT code (125 atoms): 687 s on 16 vCPUs (AMD EPYC)."]}